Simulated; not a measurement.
{"formula": "SrLaAgSe3", "space_group": "Pnma", "property": "lattice thermal conductivity", "of": {"temperature_K": 600}, "method": {"name": "the phonons' Boltzmann equation with three-phonon, four-phonon and isotope scattering, and wave-like tunnelling between branches, on forces from r²SCAN+rVV10", "program": "The DFT code, phono3py 4.13 and FourPhonon 1.3, with our own scripts for the force constants", "known_error": "In our tests near 300 K, some in PBEsol, crystals that were too anharmonic for this method or had imaginary modes came out at 0.3 to 4 times the measured value."}, "notes": ["The crystal is taken as perfectly ordered, and any mixing of its elements on one kind of site, as in a solid solution, would usually lower the conductivity, and greatly if their masses differ widely.", "An element's sites are numbered in the order in which the structure lists them.", "Wavevectors q are in the reciprocal axes of the conventional cell.", "The remaining notes are on the crystal's structure and ground state.", "r²SCAN+rVV10 puts Cu's and Ag's filled d levels too high, so such a compound's gap is typically 0.6 to 1.1 eV too narrow, and can close."], "caution": "Some of these results are doubtful; see the notes after them.", "structure": {"cell": {"a": 11.133, "b": 4.275, "c": 13.763}, "sites": [["Ag", "4c", 0.2341, 0.25, 0.2263], ["Sr", "4c", 0.2829, 0.25, 0.5032], ["La", "4c", 0.0176, 0.25, 0.7378], ["Se", "4c", 0.0442, 0.25, 0.1124], ["Se", "4c", 0.2614, 0.25, 0.8412], ["Se", "4c", 0.4078, 0.25, 0.0984]], "relaxed_in": "r²SCAN+rVV10", "starting_structure": "a calculated one from the Open Quantum Materials Database"}, "values": {"conductivity_W_per_m_K": null}, "ground_state": {"method": "r²SCAN+rVV10", "program": "dft", "energy_above_hull_meV_per_atom": 16, "magnetic_order": "none"}, "notes_on_the_results": {"notes": ["The conductivity isn't settled, since in displacements as large as thermal motion's at 600 K the cubic forces are 30.4% of the harmonic ones, and we trust force constants of the lattice at rest only up to 30%. Its phonons' widths are on average 5.5% of their frequencies. The fitted force constants give no imaginary phonon.", "The solution itself came to 0.68 W/(m K), as a mean over directions. That and the figures below may be far off, and count as no values. In our tests, crystals that were too anharmonic mostly came out at 0.4 to 0.9 times their measured conductivities, but CuI at 4 times. The force constants were fitted to the forces in 58 randomly displaced supercells, with Born charges found by perturbation theory with r²SCAN.", "By direction, the solution came to 0.60 W/(m K) along a, 0.93 along b and 0.52 along c.", "The heat capacity is 1.51 MJ/(m³ K). In displacements as large as classical thermal motion's, the cubic forces are 30% of the harmonic ones. The strongest bonds set that figure, which says little of a loosely held atom. Over all the modes, most of which carry little heat, the phonons' widths are on average 5.5% of their frequencies. Four-phonon collisions make 13% of the scattering of those that carry the heat.", "Half of the heat is carried by phonons below 31 cm⁻¹, and nine tenths below 95, in a spectrum that reaches 201. Half is carried by free paths of over 8.4 nm, in modes that hold 0.87% of the heat capacity. Half is carried by phonons that are faster than 1.7 km/s, and half by those that live longer than 4.7 ps. These medians follow whichever modes still carry the heat, so more scattering can raise them.", "By frequency, in steps of 20 cm⁻¹ from zero, the shares of the heat are 24, 37, 20, 6, 4, 4 and 1%, with 4% above 140. By branch, counted from the lowest at each wavevector, the first 6 carry 18, 19, 23, 5, 4 and 3%, and the other 66 together 29%.", "These are the 8 modes with the largest shares of the heat on this mesh of 325 wavevectors, each with its number of equivalent wavevectors, its frequency, speed and lifetime, and their joint share: branch 3 at q = (0, 0, 1/5), ×2, 16 cm⁻¹, 3.2 km/s, 58 ps, 6.7%; branch 3 at q = (0, 1/13, 0), ×2, 24 cm⁻¹, 3.9 km/s, 19 ps, 4.4%; branch 2 at q = (0, 1/13, 1/5), ×4, 15 cm⁻¹, 1.9 km/s, 34 ps, 3.1%; branch 3 at q = (1/5, 0, 0), ×2, 21 cm⁻¹, 3.2 km/s, 17 ps, 2.8%; branch 1 at q = (1/5, 0, 1/5), ×4, 14 cm⁻¹, 1.7 km/s, 26 ps, 1.8%; branch 2 at q = (1/5, 1/13, 1/5), ×8, 22 cm⁻¹, 2.1 km/s, 9.0 ps, 1.7%; branch 3 at q = (1/5, 0, 1/5), ×4, 26 cm⁻¹, 3.0 km/s, 7.4 ps, 1.7%; branch 1 at q = (1/5, 1/13, 1/5), ×8, 18 cm⁻¹, 1.8 km/s, 11 ps, 1.7%. The modes nearest Γ also stand for the longer waves that the mesh misses, so their shares, and those of the lowest frequencies, depend on the mesh.", "It would be 12% higher without four-phonon scattering, the same with one isotope of each element, and the same by relaxation times, which treat every collision as resisting the flow. Tunnelling between modes gives 26% of it, or 0.18 W/(m K), which is left out of the shares of the heat above. Our own correction for the longest sound waves, which phono3py's mesh samples poorly, gives 10% of the conductivity. In grains of 100 nm, whose walls scatter every phonon, it is 0.59 W/(m K), or 87% as much. That includes 0.18 W/(m K) of tunnelling, which was calculated again with the walls' scattering added to the modes' widths. Of the heat in those grains, tunnelling aside, half is carried below 38 cm⁻¹ and nine tenths below 104, and the lowest three branches carry 53%. With tunnelling, the conductivity within such a grain is 0.54 W/(m K) along a, 0.83 along b and 0.41 along c. Tunnelling isn't calculated again for the mean values without four-phonon scattering and with one isotope of each element, but is held at 0.18 W/(m K).", "By the fitted force constants, the lowest optical mode at Γ is 30 cm⁻¹, moving the atoms mostly along a, with 41% of its kinetic energy on Se (18% on Se3 and 12% on Se2), 28% on La, 20% on Ag and 10% on Sr; and the lowest mode of the waves that double the cell, at q = (0, 0, 1/2), is 20 cm⁻¹, moving the atoms mostly along a, with 41% of its kinetic energy on Se (15% on Se3 and 14% on Se2), 26% on La, 20% on Ag and 13% on Sr. Under 40 cm⁻¹ the fit can be off by tens of cm⁻¹, and can hide a weak instability. A mode can be low because its atoms are heavy, so these shares needn't show which atom is held most loosely.", "At 600 K its phonons are strongly damped. Heat then also shifts their frequencies, which is left out, and can change the value by a third or more.", "A separate calculation of its harmonic spectrum, by frozen waves, found no imaginary mode at its own wavevectors."]}, "run_times": {"this_property": ["Drawing of randomly displaced supercells: 1 s on 4 vCPUs (AMD EPYC).", "r²SCAN+rVV10 single point, 62 runs: from 16 s (96 atoms, 2 k-points) to 7.3 min (120 atoms, 2×2×2 k-mesh) on 16 vCPUs, summing to 58 min.", "r²SCAN DFPT permittivity and Born charges with their ground state (24 atoms, 24 k-points, further k-points of its own for the field's response): 3.4 min on 16 vCPUs (Intel Xeon).", "phono3py and FourPhonon, phonon Boltzmann transport with three-phonon scattering and randomly sampled four-phonon processes, after a fit of force constants to given forces (24 atoms, 325 three-phonon q-points): 5.2 min on 16 vCPUs (Intel Xeon).", "Together these used 18 vCPU-hours."]}}